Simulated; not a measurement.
{"formula": "K4Cu3PdF12", "space_group": "Im-3m", "property": "band gap", "method": {"name": "HSE06, without phonons or spin–orbit coupling", "program": "dft", "known_error": "In our tests on 44 magnetic insulators of 3d metals, HSE06 missed the measured gap, mostly an edge of absorption, by 0.7 eV on average, and was usually too wide."}, "notes": ["Whether the gap is direct is left open, since the calculated cell is nearly 4 copies of a smaller one, whose bands it folds together.", "The remaining notes are on the crystal's structure and ground state.", "Without a U, r²SCAN can turn an insulating oxide or halide with moments into a metal.", "r²SCAN can give a metal moments that are too large, or that the real one lacks, and can choose the wrong order."], "structure": {"cell": {"a": 8.142}, "sites": [["K", "8c", 0.25, 0.25, 0.25], ["Cu", "6b", 0, 0.5, 0.5], ["Pd", "2a", 0, 0, 0], ["F", "12d", 0.25, 0, 0.5], ["F", "12e", 0.2611, 0, 0]], "relaxed_in": "r²SCAN", "starting_structure": "a calculated one from the Alexandria database"}, "values": {"band_gap_eV": 2.29, "gap_type": null, "least_direct_gap_eV": null}, "ground_state": {"method": "r²SCAN", "program": "dft", "energy_above_hull_meV_per_atom": 17, "band_gap_eV": 0.0, "magnetic_order": "ferrimagnetic"}, "notes_on_the_results": {"notes": ["The structure was relaxed as a metal's, since r²SCAN leaves it no gap."]}, "run_times": {"this_property": ["HSE06 single point with band energies (20 atoms, 4×4×4 k-mesh, bands at 6 k-points, spin-polarised): 2.5 min on 16 vCPUs (Intel Xeon)."]}}